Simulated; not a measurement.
{"material": "amorphous Ta₅₁Al₂₆Ge₂₃ oxide", "nominal_atomic_percent": {"Al": 8.32, "Ge": 7.36, "O": 68.0, "Ta": 16.32}, "how_its_cells_were_made": "The learned potential PET-MAD-S 1.6 cooled 6 melts of about 100 atoms (starting temperature 4100 to 4300 K) at 91 to 95 K/ps, with its pressure corrected to DFT's, to 45% of their starting temperature, and then to 300 K in a few ps. VASP, in r²SCAN+rVV10 without spin, then relaxed each glass's atoms and volume at 0 K. Springs kept the hot anions from pairing. So fast a quench leaves more disorder than a real glass has, and the composition may really crystallise or unmix.", "cell": "Number 1 of 6. One cell's values scatter about the glass's.", "atoms_in_the_cell": {"Al": 8, "Ge": 7, "O": 66, "Ta": 16}, "structure": {"method": "A learned potential's quench, last relaxed in r²SCAN+rVV10 by our DFT code.", "cubic_cell_side_angstrom": 10.843, "positions_angstrom": {"Al": [[10.07, 6.57, 6.62], [2.64, 8.85, 2.0], [7.87, 8.33, 5.26], [7.46, 5.53, 6.91], [1.75, 3.85, 0.6], [1.28, 3.77, 7.77], [3.59, 3.86, 9.42], [7.99, 8.02, 8.6]], "Ge": [[4.47, 6.15, 7.17], [5.53, 2.4, 3.07], [10.05, 1.92, 4.26], [0.51, 4.62, 4.88], [3.42, 6.42, 0.51], [5.26, 2.09, 10.69], [7.38, 10.5, 7.74]], "O": [[9.73, 7.76, 5.26], [4.22, 5.03, 5.89], [6.23, 0.97, 3.77], [7.57, 6.97, 9.98], [0.75, 4.96, 1.45], [3.06, 3.14, 7.81], [3.3, 7.52, 7.09], [0.44, 2.27, 8.17], [10.7, 7.39, 2.79], [1.67, 3.88, 5.98], [6.09, 6.4, 7.64], [10.78, 9.65, 3.8], [3.5, 5.54, 8.56], [2.2, 8.85, 3.71], [8.1, 9.07, 6.93], [3.94, 9.01, 9.12], [7.49, 6.57, 5.3], [3.39, 2.14, 10.24], [7.97, 1.28, 8.16], [9.03, 4.81, 0.17], [7.63, 3.99, 8.11], [4.22, 3.04, 4.06], [0.37, 1.02, 5.15], [8.11, 9.26, 3.74], [6.33, 5.13, 0.43], [5.35, 3.49, 9.54], [7.17, 2.49, 0.03], [1.04, 2.2, 0.69], [6.08, 8.8, 5.0], [3.84, 10.58, 4.04], [0.45, 0.23, 10.23], [4.81, 2.15, 1.53], [0.83, 7.29, 6.61], [1.29, 6.08, 4.33], [5.41, 2.55, 6.56], [4.89, 7.27, 0.03], [1.27, 8.68, 8.76], [10.56, 7.31, 0.08], [0.04, 3.39, 3.75], [2.13, 6.83, 10.22], [7.21, 4.23, 5.68], [6.73, 0.47, 6.27], [2.96, 7.14, 1.97], [8.71, 6.6, 7.69], [2.43, 0.36, 8.39], [9.98, 4.99, 5.88], [8.54, 7.43, 1.62], [8.67, 2.11, 5.32], [6.54, 8.95, 0.84], [3.39, 4.64, 0.42], [6.78, 3.61, 3.09], [4.45, 10.24, 6.66], [3.88, 9.72, 1.08], [0.65, 5.41, 8.13], [9.85, 1.21, 2.65], [9.36, 9.03, 9.23], [1.21, 9.49, 1.13], [9.68, 10.01, 1.03], [9.04, 5.27, 2.99], [6.43, 6.37, 2.73], [1.67, 3.77, 9.68], [1.73, 0.66, 2.76], [5.49, 0.46, 10.13], [1.73, 9.55, 6.02], [6.69, 9.36, 8.9], [2.85, 1.39, 5.63]], "Ta": [[5.1, 9.52, 10.56], [7.39, 5.24, 3.83], [3.01, 9.64, 7.6], [0.38, 0.53, 1.49], [9.48, 8.92, 2.6], [7.4, 4.14, 10.15], [3.69, 3.1, 5.9], [6.76, 7.04, 0.82], [5.45, 10.48, 4.96], [0.78, 7.92, 4.65], [1.58, 1.64, 9.49], [10.03, 5.94, 1.4], [0.02, 9.03, 10.24], [7.33, 2.47, 6.66], [1.95, 0.04, 4.6], [1.87, 6.8, 8.36]]}}, "density": {"method": "The volume that VASP's r²SCAN+rVV10 gave after the learned potential's quench.", "known_error": "It was 4% from the measured density (root mean square) in 45 oxide glasses and dense films.", "g_per_cm3": 6.09}, "thermal_conductivity": {"method": "Calculated by the harmonic theory of Allen and Feldman, in r²SCAN+rVV10 without spin, by our plane-wave PAW DFT code. That relaxed the cell's atoms again at its volume, to 0.003 eV/Å, and found its force constants by perturbation theory, at 500 eV and Γ. They were interpolated to 4×4×4 wavevectors, with the long-ranged forces of the Born charges. A mode's diffusivity sums its couplings to the others by the heat flux, and we gave that sum's delta function a Gaussian's standard deviation of 1.3 meV, which is four spacings of the lower half of the modes. The modes have Bose–Einstein statistics, and the structure is frozen at every temperature. Anharmonicity, the long free paths of sound waves, any electrons' heat and a film's interfaces are left out.", "known_error": "It usually reads low, and it failed its check on films. For about 55 bulk oxide glasses at room temperature, it gave a median 0.8 of the measured value, and 0.65 to 1.1 for eight in ten. About a quarter of those were measured as diffusivities, which we multiplied by our own heat capacities. For 19 oxide and nitride films the median was 0.8 too, but that range was 0.5 to 1.6, and it predicted the changes between one laboratory's films no better than assuming none. In–Zn and In–Ga–Zn oxides read 0.45 to 0.75, and no oxide of Hf or Zr could be checked. Other temperatures are nearly unchecked, and the cold values can be much lower still, as Si₃N₄'s was at 100 K.", "at_300_k_w_per_m_k": 0.698, "along_x_y_and_z_at_300_k_w_per_m_k": [0.67, 0.738, 0.687], "by_temperature_w_per_m_k": {"100 K": 0.343, "150 K": 0.471, "200 K": 0.569, "250 K": 0.642, "300 K": 0.698, "400 K": 0.773, "500 K": 0.818, "600 K": 0.846}}, "dielectric_response": {"method": "Perturbation theory in r²SCAN+rVV10 by our DFT code, on a shifted 2×2×2 mesh, with the ions' part from the harmonic modes at Γ. One soft mode can dominate that part in a cell.", "known_error": "These weren't themselves checked against measurements. In 356 oxide cells both constants were a median 2% above those of a method in VASP, whose static constant erred by about 25% against measured oxides. That one was 1.6 to 1.8 times too high for five of nine films with much La or Zr, and only 0.4 to 0.6 of the four highest measured constants, those of Nb₂O₅, SrTa₂O₆, LaLuO₃ and a bismuth borate.", "electronic_dielectric_constant": 3.68, "static_dielectric_constant": 13.1, "mean_born_charges_e": {"Al": 3.08, "Ge": 3.69, "O": -2.16, "Ta": 5.75}}, "run_times": ["r²SCAN+rVV10 relaxation, perturbation theory with a field and Allen–Feldman sums in our DFT code (97 atoms): 663 s on 16 vCPUs (AMD EPYC)."]}